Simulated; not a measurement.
{"formula": "Ti5Ru4Au", "space_group": "P4/mmm", "property": "orbital make-up of the electronic states", "method": {"name": "r²SCAN, with Löwdin's projections of the states", "program": "our DFT code", "known_error": "In our tests on 61 crystals, our DFT code and VASP agreed within 0.05 eV on a centre and 1 point on a share nine times in ten, but another choice of orbitals often changes a share by 10 to 60% of itself, and typically moves a centre by 0.1 eV, or by 0.3 for an early metal's d and 0.7 for a metal's p."}, "notes": ["Our DFT code projects the states on free atoms' orbitals, made orthogonal by Löwdin's method, and our own script averages over energy, so counts and shares are approximate.", "A shell's centre is the mean energy of the middle 80% of its filled states, over all its element's atoms, and its marks are the means around their 10% and 90% points. Its count includes its share of the bonds, so a formally empty shell has one too.", "Energies are from the Fermi level, and states are counted down to −12 eV, or −17 for Ti 3d. A shell may have gaps between its marks, so its centre is a mean and needn't be a level. Weight in a distant band can pull a mark far out, and the centre too.", "Densities of states are of both spins, and are converged to about 5%, except beside narrow peaks and in dips. Those at the Fermi level are averaged over about 0.1 eV, so beside a steep edge they take in its tail.", "The rest of the states lies in shells that aren't named, such as most elements' outer s, or in no orbital, as between the atoms. Most metals' empty p shells aren't projected on, so their neighbours' counts and shares take in part of that weight.", "These states are calculated without spin–orbit coupling, which would split Au 5d."], "structure": {"cell": {"a": 3.058, "c": 16.003}, "sites": [["Ti", "1a", 0, 0, 0], ["Ti", "2g", 0, 0, 0.1919], ["Ti", "2g", 0, 0, 0.3839], ["Ru", "2h", 0.5, 0.5, 0.0959], ["Ru", "2h", 0.5, 0.5, 0.2888], ["Au", "1d", 0.5, 0.5, 0.5]], "relaxed_in": "r²SCAN", "starting_structure": "a calculated one from the Alexandria database"}, "values": {"filled_shells": {"Ti 3d": {"electrons_per_atom": 2.8, "centre_eV": -2.56, "lower_mark_eV": -4.7, "upper_mark_eV": -0.4}, "Ru 4d": {"electrons_per_atom": 7.4, "centre_eV": -3.05, "lower_mark_eV": -4.6, "upper_mark_eV": -1.6}, "Au 5d": {"electrons_per_atom": 9.6, "centre_eV": -5.25, "lower_mark_eV": -6.2, "upper_mark_eV": -3.5}}, "states_at_the_fermi_level_per_eV_per_atom": 0.46, "mean_states_per_eV_per_atom_in_ranges_from_the_fermi_level": {"−1.5 to 0 eV": 0.55, "−0.3 to 0 eV": 0.59, "0 to 0.3 eV": 0.44, "0 to 1.5 eV": 1.3}, "shares_at_the_fermi_level_percent": {"Ti 3d": 65, "Ru 4d": 15, "Au 5d": 3, "the rest": 17}, "states_at_the_fermi_level_per_eV_per_atom_of_its_element": {"Ti 3d": 0.6, "Ru 4d": 0.17, "Au 5d": 0.15}}, "ground_state": {"method": "r²SCAN", "program": "our DFT code", "energy_above_hull_meV_per_atom": 47, "magnetic_order": "none"}, "notes_on_the_results": {"notes": ["Within 1.5 eV of the Fermi level the density of states, per eV and atom and averaged over about 0.1 eV, is highest (2.46) at +1.10 eV. Within 1.5 eV of the Fermi level it is lowest (0.32) at −0.85 eV."]}, "run_times": {"this_property": ["Our DFT code, r²SCAN single point with density of states (10 atoms, 432 k-points, 1,764-point k-mesh for the density of states): 21 s on 16 vCPUs (AMD EPYC)."]}}